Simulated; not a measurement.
{"formula": "NiZnAs", "space_group": "F-43m", "property": "relaxed structure and formation energy", "method": {"name": "r²SCAN", "program": "dft", "known_error": "On compounds other than oxides and halides in our tests, it missed measured formation enthalpies by 0.06 eV per atom and volumes by 1.6% on average. Its competing phases and elements may have used any of our builds. Put on one zero, their energies agreed within 0.13 meV per atom in nine of ten, but about one magnetic run in fifty ended in another state."}, "notes": ["A learned potential took the relaxation's first steps, and DFT finished it. No distortion of lower symmetry was looked for, except any that an order of spins or orbitals brings, so the crystal may be unstable against one.", "The hull is built from a list of measured and predicted phases of these elements, in the same method. Most of those were relaxed by a learned potential and then loosely by DFT, which in a few left the potential's cell as it was.", "In our tests the cohesive energies of 22 transition metals missed by 0.4 eV per atom on average, and a compound carries its elements' errors in proportion.", "The states at the Fermi level are averaged over about 0.1 eV.", "Our list of phases has no other structure of this formula, so none was compared."], "values": {"formation_energy_eV_per_atom": -0.256, "energy_above_hull_meV_per_atom": 8, "cohesive_energy_eV_per_atom": 3.25, "band_gap_eV": 0.0, "states_at_fermi_level_per_eV_per_atom": 0.45, "unenhanced_sommerfeld_coefficient_mJ_per_K2_per_mol_of_atoms": 1.06, "density_g_per_cm3": 7.47, "volume_Å3_per_atom": 14.75, "magnetic_order": "none", "dimensions_of_bonding": 3, "is_polar": false, "nearest_neighbours_Å": {"Ni–As": 2.43, "Ni–Zn": 2.43}, "neighbours": {"Ni": "4 Zn at 2.43 Å and 4 As at 2.43 Å [NiAs₄ tetrahedron]", "Zn": "4 Ni at 2.43 Å and 6 As at 2.81 Å", "As": "4 Ni at 2.43 Å and 6 Zn at 2.81 Å"}, "shortest_distances_of_other_pairs_Å": {"Ni–Ni": 3.97, "Zn–Zn": 3.97}, "lowest_mixture_of_other_formulas": [{"formula": "Ni11As8", "space_group": "P4_12_12", "share_of_atoms": 0.413, "formation_energy_eV_per_atom": -0.309, "structure_is_from": "the Materials Project"}, {"formula": "Zn3As2", "space_group": "I4_1/acd", "share_of_atoms": 0.399, "formation_energy_eV_per_atom": -0.221, "structure_is_from": "the Materials Project"}, {"formula": "NiZn", "space_group": "P4/mmm", "share_of_atoms": 0.188, "formation_energy_eV_per_atom": -0.254, "structure_is_from": "the Materials Project"}], "energy_above_that_mixture_meV_per_atom": 8}, "structure": {"cell": {"a": 5.614}, "sites": [["Ni", "4a", 0, 0, 0], ["Zn", "4c", 0.25, 0.25, 0.25], ["As", "4d", 0.75, 0.75, 0.75]], "relaxed_in": "r²SCAN", "before_relaxation": {"source": "a calculated one from the Open Quantum Materials Database", "space_group": "F-43m", "cell": {"a": 5.693}, "sites": [["Ni", "4a", 0, 0, 0], ["Zn", "4c", 0.25, 0.25, 0.25], ["As", "4d", 0.75, 0.75, 0.75]]}}, "notes_on_the_results": {"notes": ["Through its 4 As, Ni shares faces with 4 Zn, and corners with 12 Ni (Ni–As–Ni 109°) and 12 Zn. Through its 6 As, Zn shares faces with 4 Ni, edges with 12 Zn, and corners with 12 Ni and 6 Zn (Zn–As–Zn 180°).", "The formation energy is relative to ferromagnetic fcc Ni, hcp Zn and black As (not its usual form).", "The relaxed crystal is itself among the listed phases, one built by analogy with a form of NiZnSb.", "No lower state came from starting with parallel spins."]}, "run_times": {"relaxation_and_ground_state": ["The learned potential PET-OMat, first guess at the structure, which DFT may not use (3 atoms): 11 s on 4 vCPUs (AMD EPYC).", "r²SCAN single point, 4 runs (3 atoms): from 3 s (6×6×6 k-mesh, spin-polarised) to 7 s (9×9×9 k-mesh, spin-polarised, light settings) on 4 vCPUs (AMD EPYC), summing to 22 s.", "r²SCAN relaxation, 2 runs (3 atoms, 4 steps): 6 s (1,024 k-points) and 16 s (17×17×17 k-mesh) on 4 vCPUs (AMD EPYC).", "r²SCAN single point with band energies (3 atoms, 1,024 k-points, bands at 177 k-points): 9 s on 4 vCPUs (AMD EPYC).", "Together these used 4.3 vCPU-minutes."]}}